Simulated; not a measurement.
{"formula": "Mn2AlB2", "space_group": "Cmmm", "property": "altermagnetism and spin splitting", "method": {"name": "r²SCAN", "program": "dft", "known_error": "Its classing of a given order agreed with a second analysis for all 137 antiferromagnets in our tests, so it is as sure as the calculated order and structure."}, "notes": ["The remaining notes are on the crystal's structure and ground state.", "r²SCAN can give a metal moments that are too large, or that the real one lacks, and can choose the wrong order."], "structure": {"cell": {"a": 2.965, "b": 11.079, "c": 2.921}, "sites": [["Mn", "4i", 0, 0.1442, 0], ["Al", "2c", 0.5, 0, 0.5], ["B", "4j", 0, 0.2924, 0.5]], "relaxed_in": "r²SCAN", "starting_structure": "a measured one from the Crystallography Open Database"}, "values": {"is_altermagnet": false, "largest_spin_moment_within_a_sphere_μB": 2.39}, "measured": ["Measured: ordered moment 0.71 μB (for Mn, 1.6 K, neutron powder diffraction).", "Measured: ordered moment 0.71 μB (for Mn, at 1.6 K, by neutron diffraction)."], "ground_state": {"method": "r²SCAN", "program": "dft", "energy_above_hull_meV_per_atom": 0, "magnetic_order": "antiferromagnetic"}, "notes_on_the_results": {"notes": ["In the calculated order, spins are parallel out to 2.77 Å, and opposed in all of the Mn–Mn pairs at 2.92 Å and in none at 2.96 Å. The real crystal's pattern can be another.", "It isn't an altermagnet, since a translation takes one spin's atoms to the other's, which makes the two spins' bands the same at every k-point. None of the orders that were searched is one."]}}